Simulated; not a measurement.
{"formula": "CuGa3As2Te2", "space_group": "P-4m2", "property": "point defect", "of": {"defect": "Cu vacancy"}, "method": {"name": "DD-RSH-CAM supercell at one k-point, with the atoms held where r²SCAN+rVV10 left them after a search in PBEsol, and corrected for its size", "program": "VASP 6.6.1, with our DFT code for the band gap and the permittivities, and pydefect 0.10.1 for the correction", "known_error": "This sort of defect wasn't checked systematically, but donors' levels deeper than 0.1 eV were 0.4 eV from measured ones on average, and anion vacancies' 0.2 eV."}, "notes": ["Those differ slightly, which adds to the error of any difference between the runs, and can by itself fail a check.", "A shallow level's depth isn't the hybrid's own, since the model takes its mass and permittivity from the study in r²SCAN.", "The remaining notes are on the crystal's structure and ground state.", "r²SCAN+rVV10 puts Cu's and Ag's filled d levels too high, so such a compound's gap is typically 0.6 to 1.1 eV too narrow, and can close.", "With spin–orbit coupling a gap in r²SCAN+rVV10 is usually too narrow, so it needn't be nearer the real one than the gap without."], "caution": "Some of these results are doubtful; see the notes after them.", "values": {"host_band_gap_eV": 1.15, "stable_charges": [0, -1], "transition_levels": [{"charges": "0/-1", "above_valence_band_eV": 0.04, "below_conduction_band_eV": 1.11, "kind": "shallow acceptor"}]}, "structure": {"cell": {"a": 4.098, "c": 11.733}, "sites": [["Cu", "1a", 0, 0, 0], ["Ga", "1d", 0, 0, 0.5], ["Ga", "2f", 0.5, 0.5, 0.2653], ["As", "2g", 0, 0.5, 0.3822], ["Te", "2g", 0, 0.5, 0.8742]], "relaxed_in": "r²SCAN+rVV10", "starting_structure": "a calculated one, made by putting other elements into a structure from the Materials Project or the Crystallography Open Database and relaxing it with the learned potential PET-OMat"}, "ground_state": {"method": "r²SCAN+rVV10", "program": "our DFT code", "energy_above_hull_meV_per_atom": 16, "magnetic_order": "none"}, "notes_on_the_results": {"notes": ["Charges from +1 to −1 were calculated, in a supercell of 64 atoms whose images lie 11.6 Å apart. There, at one mean-value k-point, away from Γ, VASP relaxed six defect structures with PBEsol, and then, with r²SCAN+rVV10, the best at each charge that the defect held. A relaxation stops, often at its first step in the second functional, once it is predicted to gain under 4 meV more in the first or 8 meV in the second, and that gain is counted. One that runs out of steps may have up to 50 meV left. The size correction (after Kumagai and Oba) uses a static permittivity of 12.3 to 12.5 by axis, from our DFT code's perturbation theory with r²SCAN. That functional gives this crystal a direct gap of only 0.42 eV, so the permittivity is a rough one, from a coarse k-mesh that avoids the points of high symmetry.", "VASP then ran DD-RSH-CAM on two of the defect's structures and on the perfect cell, with the atoms held. Those are the states that were stable in r²SCAN or might become so, and the hybrid hasn't tested any other charge. The valence-band top is the perfect cell's highest level, moved by r²SCAN's step from its k-point to the true top, and the gap of 1.1 eV is DD-RSH-CAM's by our DFT code. These values leave out spin–orbit coupling, which narrows the ground state's gap by 0.12 eV. DD-RSH-CAM's share of exact exchange falls from 100% at short range to 8% at long range, which is the inverse of the crystal's electronic permittivity, and is half way between at 0.4 Å. In our tests DD-RSH-CAM gives Cu₂O its measured gap, but makes those of CuCl, CuBr and CuI 0.5 to 0.8 eV too wide.", "As the Fermi level rises through the gap, the defect's charge goes from 0 to −1. (0/−1) is shallow: no deeper state of its hole was found, and a hydrogen-like model with a calculated band mass of 0.4 free-electron masses binds it by roughly 0.035 eV. No positive state was found to be stable in the gap.", "Counting from the valence-band top, the study from r²SCAN+rVV10's energies, in HSE06's gap of 0.9 eV, has (0/−1) shallow, about 0.035 eV from the valence-band top by a hydrogen-like model.", "At a charge of −1, its 4 nearest Te (at first 2.53 Å away) move about 0.1 Å inwards.", "In DD-RSH-CAM some of the charge is in a band at a charge of 0, so that state is left out.", "These further numbers aren't settled. A state at a charge of 0 isn't counted, since some of the charge is in a band. If it is counted, then by DD-RSH-CAM's own states, at 0 and −1, (0/−1) lies 0.17 eV above the valence-band top. The energy of so spread a hole depends on the cell. At its one k-point, the perfect crystal's highest filled level lies 0.13 eV below the valence-band top, and the hole gains up to 0.13 eV by exchange with itself."]}, "run_times": {"this_property": ["Our DFT code, r²SCAN DFPT permittivity and Born charges with their ground state (8 atoms, 196 k-points, further k-points of its own for the field's response): 2.9 min on 4 vCPUs (AMD EPYC 9R45).", "Our DFT code, RPA@r²SCAN dielectric matrix at one q-point with its ground state (8 atoms, 4 k-points, 822 empty bands, 150 eV screening cutoff): 16 s on 16 vCPUs (AMD EPYC).", "Our DFT code, DD-RSH-CAM single point (8 atoms, 147 k-points): 79 s on 16 vCPUs (AMD EPYC).", "Our DFT code, DD-RSH-CAM's screened stand-in single point with band energies (8 atoms, 147 k-points, bands at 3 k-points): 2.4 min on 16 vCPUs (AMD EPYC).", "Our DFT code, r²SCAN single point, 2 runs (8 atoms): 11 s (50 k-points) and 14 s (196 k-points) on 4 vCPUs (AMD EPYC).", "Our DFT code, r²SCAN single point with band energies, 3 runs (8 atoms): from 11 s (147 k-points, bands at 4 k-points) to 30 s (128 k-points, bands at 85 k-points) on 4 vCPUs (AMD EPYC), summing to 54 s.", "Our DFT code, HSE06 single point with band energies (8 atoms, 147 k-points, bands at 3 k-points): 2.0 min on 16 vCPUs (AMD EPYC).", "Our DFT code, HSE06 single point (8 atoms, 147 k-points): 60 s on 16 vCPUs (AMD EPYC).", "Our DFT code, r²SCAN DFPT permittivity and Born charges with their ground state (8 atoms, 50 k-points): 6.3 min on 4 vCPUs (AMD EPYC).", "Our DFT code, r²SCAN DFPT Γ-point phonons with their ground state (8 atoms, 50 k-points): 22 min on 4 vCPUs (AMD EPYC).", "pydefect, finite-size charge corrections, 6 runs: 2 to 3 s each on 4 vCPUs (AMD EPYC), summing to 14 s.", "Its runs, timed or not, include those on the perfect crystal, and the semilocal search for the defect's structures."]}}